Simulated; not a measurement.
{"material": "amorphous SiO₂/largely crystalline HfO₂ with an oxide layer of 75% Al and 25% Y", "family": "dipole layers between amorphous silica and largely crystalline hafnia", "design": {"dopant": "Al", "codopant": "Y", "share": 25}, "added_cations_1e14_per_cm2": {"Al": 5.44, "Y": 1.81}, "method": "Learned potentials made this structure. NEP89 quenched the two films, and PET-MAD relaxed them, and then, with every mass set to 25 u, melted the middle of the stack at 5000 K, held it at 3200 K for 4.5 ps, cooled it to 1400 K in 9 ps and then to 100 K, and relaxed it. r²SCAN at 500 eV (PAW, Γ point, dipole correction) then relaxed it for up to 12 steps, towards 0.12 eV/Å. Atoms tagged 0 stayed where the potentials put them, and those tagged 2 moved as one body. The undoped stacks' and crystalline oxides' values were calculated beforehand in the DFT code, with the same PAW files. A threshold shift is the vacuum step of a blank, which is the same stack with a layer of HfO₂, less this stack's.", "check_against_measurements": "This method missed its check: for six elements, differences between mean shifts were 0.32 V off, where 0.25 was allowed and predicting no change gives 0.44. That supports a large change's direction, and not its size. The other quantities are unchecked. Measured with Al alone, in other stacks: +40 mV for each 10¹⁴/cm² (Suarez-Segovia et al., IEEE Electron Device Letters), and +0.12 V for 0.56 nm of its oxide (Zheng et al., IEEE Transactions on Electron Devices, 2022). Measured with Y alone, in other stacks: −0.14 V for 0.1 nm of its oxide, and −0.22 V for 0.7 nm (Zheng et al., IEEE Transactions on Electron Devices, 2022).", "limits": "There is no silicon channel, gate metal or fixed charge, and the layer was put at the interface by hand. The potentials have no explicit long-range electrostatics. PET-MAD's energies favour large dipoles more than r²SCAN's do, so it probably exaggerates differences between layers. The slab's free faces can set its gap. The melt's height is fixed by an assumed volume for each oxide, which the added thickness mostly repeats.", "note": "This is one small glass. Its step scatters from glass to glass by 0.6 to 1.2 V, depending on the layer, so only the mean of many is a prediction. A state's shares are as the DFT code divides it among the atoms, and another division would give other shares.", "zero_of_the_shifts": "The blank only adds HfO₂ to HfO₂, which should shift nothing, yet its vacuum step lies 0.26 ± 0.05 V from that of the stack with no layer, for an unknown cause. So the zero of these shifts is unsure by about that much, and those from the blank were mostly more negative than the measured ones. This layer's mean shift is negative from the blank and positive from the stack with no layer, so the calculation doesn't show which way it moves a threshold.", "threshold_shift_of_all_cells_V": {"mean": -0.074, "standard_error": 0.081, "cells": 128, "mean_from_the_stack_with_no_layer": 0.19}, "r2SCAN": {"vacuum_step_hafnia_less_silica_eV": -0.919, "slab_gap_eV": 4.415, "highest_filled_state_shares": {"O": 0.95, "Si": 0.0, "Hf": 0.05, "Y": 0.0, "Al": 0.0}, "lowest_empty_state_shares": {"O": 0.39, "Si": 0.0, "Hf": 0.61, "Y": 0.0, "Al": 0.0}, "threshold_shift_V": -0.574, "largest_force_left_eV_per_angstrom": 0.108, "dopants": {"Al": {"effective_coordination_number": 4.12, "oxygen_bond_angstrom": 1.781, "share_of_its_oxygens_on_Si": 0.32, "share_of_its_oxygens_on_Hf": 0.53}, "Y": {"effective_coordination_number": 5.06, "oxygen_bond_angstrom": 2.242, "share_of_its_oxygens_on_Si": 0.36, "share_of_its_oxygens_on_Hf": 0.55}}, "Si_O_Si_bridges": 43, "oxygens_on_one_Si": 10, "O_O_bonds": 0}, "HSE06_on_that_structure": {"vacuum_step_hafnia_less_silica_eV": -1.0, "slab_gap_eV": 5.45}, "structure_from_the_learned_potentials": {"cell_angstrom": [10.5, 10.5, 28.0], "elements": "O Si Si O O Si Si O O Si O O Si O O O O O Si O O O O O O O O O Si O O Si O O O Si Si O O O Si O O O Si O O Si O O Si Si Si O Si O O O O Si O O Si Si Si O Si Si O O O O Hf Hf O Hf Hf O O O Hf Hf O O O O O O O O O O Hf O O O Hf Hf Hf O O O O O O Hf O Hf O O O O O O O O O Hf Hf Hf O O O Hf O O O Hf O O Hf Hf Hf O O Hf O O Hf O O Hf O Hf O Y Y Al O O O O O O Al Al O Al O O O O Al Al", "tags": "10001011111010010011000010101010111011110000100001011100011010100010011012111211221212221212222112122111222112121122222121111112121121222211112211111111111111111111", "positions_angstrom": [[0.048, 10.304, 10.079], [2.773, 7.508, 5.904], [5.548, 6.995, 6.708], [3.584, 1.217, 7.649], [2.931, 1.646, 10.12], [3.217, 6.475, 8.414], [0.148, 4.782, 10.267], [2.775, 3.275, 12.259], [4.79, 10.173, 9.812], [7.896, 8.508, 12.453], [8.358, 2.442, 9.131], [2.497, 7.604, 7.503], [6.558, 3.368, 14.864], [8.548, 8.969, 5.746], [0.393, 4.509, 6.482], [0.639, 6.088, 11.093], [6.854, 7.806, 7.22], [10.115, 5.268, 8.845], [4.141, 1.069, 9.202], [9.44, 8.778, 11.943], [9.142, 8.653, 8.316], [6.147, 5.694, 5.946], [2.276, 0.732, 5.516], [8.913, 0.657, 7.283], [9.315, 4.241, 10.985], [10.33, 0.14, 5.138], [1.091, 4.761, 17.399], [8.212, 4.478, 7.19], [0.222, 9.721, 11.604], [4.796, 1.503, 5.366], [8.108, 2.349, 11.867], [2.027, 4.667, 6.436], [2.942, 6.814, 9.984], [1.541, 8.562, 11.674], [5.404, 2.049, 9.518], [0.05, 9.358, 8.736], [5.433, 3.655, 9.396], [6.657, 3.609, 16.429], [7.708, 6.993, 13.063], [2.304, 6.392, 13.264], [6.69, 4.342, 6.647], [7.545, 0.778, 5.022], [4.416, 7.71, 5.751], [2.776, 3.269, 6.026], [6.227, 10.2, 10.69], [5.593, 3.934, 7.789], [2.401, 5.958, 5.468], [9.656, 5.201, 7.298], [9.346, 6.672, 6.687], [6.044, 0.49, 12.095], [8.824, 0.057, 5.751], [2.766, 3.183, 10.683], [1.505, 7.313, 10.529], [0.778, 8.039, 9.331], [1.202, 10.078, 5.844], [2.55, 5.073, 7.924], [4.798, 6.534, 8.068], [1.324, 3.706, 10.117], [4.005, 4.11, 10.023], [6.364, 1.635, 5.779], [6.735, 4.123, 10.259], [6.475, 1.238, 7.362], [8.097, 3.243, 10.533], [3.366, 1.736, 6.133], [7.773, 1.135, 8.345], [0.888, 9.844, 7.434], [7.524, 6.141, 14.44], [8.456, 7.984, 7.012], [6.737, 3.186, 5.534], [7.376, 2.009, 14.34], [7.365, 0.137, 9.576], [1.851, 8.677, 5.25], [8.135, 3.518, 18.679], [4.449, 2.192, 22.552], [4.223, 4.363, 17.262], [5.998, 5.436, 17.142], [0.822, 8.711, 18.842], [2.698, 1.043, 22.976], [9.729, 2.19, 19.152], [5.938, 9.776, 19.065], [2.696, 10.109, 21.449], [6.201, 10.107, 21.447], [8.141, 9.907, 16.91], [4.449, 3.444, 20.97], [9.351, 3.67, 16.884], [6.201, 8.735, 22.917], [9.699, 8.734, 22.928], [7.96, 8.696, 20.965], [1.915, 3.149, 15.013], [2.697, 6.296, 22.977], [10.107, 0.47, 15.454], [4.449, 0.72, 21.161], [9.696, 4.854, 21.453], [7.948, 5.972, 21.157], [6.2, 1.042, 22.975], [2.707, 9.929, 19.269], [9.631, 5.75, 17.125], [4.448, 7.442, 22.549], [2.845, 5.828, 17.676], [0.941, 8.696, 20.965], [7.951, 3.446, 20.968], [10.357, 7.567, 17.486], [6.104, 6.1, 15.218], [5.682, 0.138, 15.218], [0.948, 0.723, 21.16], [2.695, 4.855, 21.455], [4.447, 5.969, 21.162], [0.872, 3.331, 18.871], [7.8, 5.601, 17.921], [6.2, 3.484, 22.923], [2.541, 2.107, 19.043], [7.951, 0.723, 21.157], [4.666, 1.54, 17.746], [2.746, 4.588, 19.369], [0.948, 3.445, 20.973], [2.694, 8.735, 22.917], [6.198, 6.294, 22.976], [7.951, 2.19, 22.55], [6.198, 4.856, 21.452], [6.316, 0.258, 17.349], [4.45, 8.694, 20.965], [0.879, 2.058, 17.122], [2.703, 6.148, 15.757], [9.615, 0.759, 17.678], [10.134, 2.828, 14.218], [7.788, 9.531, 13.738], [0.959, 10.018, 17.377], [7.95, 7.442, 22.548], [9.78, 4.769, 19.29], [9.694, 3.482, 22.927], [1.043, 1.307, 14.419], [2.614, 0.736, 17.546], [0.945, 7.443, 22.549], [6.147, 4.154, 19.161], [9.695, 6.29, 22.977], [9.699, 10.104, 21.45], [9.698, 1.039, 22.978], [0.946, 5.971, 21.161], [4.322, 3.164, 18.894], [5.159, 3.473, 14.185], [7.6, 1.631, 18.004], [4.284, 8.596, 18.834], [2.698, 3.485, 22.928], [0.948, 2.189, 22.555], [2.457, 7.447, 18.781], [3.288, 4.419, 13.971], [9.487, 8.88, 15.489], [8.643, 2.945, 13.399], [7.716, 4.459, 14.078], [4.12, 9.552, 17.011], [6.833, 8.749, 11.252], [0.072, 5.339, 15.225], [4.826, 6.843, 17.998], [9.795, 9.996, 19.288], [2.292, 8.165, 13.337], [0.384, 3.638, 15.819], [2.708, 0.61, 15.439], [6.643, 0.431, 13.741], [3.658, 8.997, 13.873], [0.676, 0.288, 12.697], [8.55, 6.776, 15.528], [0.878, 8.158, 14.487], [1.299, 6.457, 14.76], [4.04, 9.946, 15.23]]}, "structure_after_r2SCAN": {"cell_angstrom": [10.5, 10.5, 28.0], "elements": "O Si Si O O Si Si O O Si O O Si O O O O O Si O O O O O O O O O Si O O Si O O O Si Si O O O Si O O O Si O O Si O O Si Si Si O Si O O O O Si O O Si Si Si O Si Si O O O O Hf Hf O Hf Hf O O O Hf Hf O O O O O O O O O O Hf O O O Hf Hf Hf O O O O O O Hf O Hf O O O O O O O O O Hf Hf Hf O O O Hf O O O Hf O O Hf Hf Hf O O Hf O O Hf O O Hf O Hf O Y Y Al O O O O O O Al Al O Al O O O O Al Al", "tags": "10001011111010010011000010101010111011110000100001011100011010100010011012111211221212221212222112122111222112121122222121111112121121222211112211111111111111111111", "positions_angstrom": [[0.011, 10.333, 10.032], [2.773, 7.508, 5.904], [5.548, 6.995, 6.708], [3.584, 1.217, 7.649], [2.911, 1.652, 10.106], [3.217, 6.475, 8.414], [0.118, 4.77, 10.265], [2.712, 3.276, 12.234], [4.755, 10.163, 9.717], [7.803, 8.475, 12.292], [8.349, 2.463, 9.081], [2.497, 7.604, 7.503], [6.444, 3.331, 14.716], [8.548, 8.969, 5.746], [0.393, 4.509, 6.482], [0.562, 6.099, 11.069], [6.854, 7.806, 7.22], [10.115, 5.268, 8.845], [4.121, 1.084, 9.19], [9.362, 8.76, 11.832], [9.142, 8.653, 8.316], [6.147, 5.694, 5.946], [2.276, 0.732, 5.516], [8.913, 0.657, 7.283], [9.291, 4.205, 10.984], [10.33, 0.14, 5.138], [0.875, 4.798, 17.122], [8.212, 4.478, 7.19], [0.148, 9.717, 11.54], [4.796, 1.503, 5.366], [7.988, 2.313, 11.764], [2.027, 4.667, 6.436], [2.912, 6.8, 9.982], [1.476, 8.598, 11.598], [5.387, 2.055, 9.522], [0.05, 9.358, 8.736], [5.41, 3.66, 9.39], [6.504, 3.637, 16.273], [7.574, 6.938, 12.819], [2.256, 6.436, 13.053], [6.69, 4.342, 6.647], [7.545, 0.778, 5.022], [4.416, 7.71, 5.751], [2.776, 3.269, 6.026], [6.173, 10.185, 10.6], [5.593, 3.934, 7.789], [2.401, 5.958, 5.468], [9.656, 5.201, 7.298], [9.346, 6.672, 6.687], [5.965, 0.47, 11.993], [8.824, 0.057, 5.751], [2.738, 3.187, 10.666], [1.469, 7.299, 10.515], [0.769, 8.027, 9.299], [1.202, 10.078, 5.844], [2.55, 5.073, 7.924], [4.798, 6.534, 8.068], [1.299, 3.708, 10.092], [3.983, 4.11, 10.013], [6.364, 1.635, 5.779], [6.721, 4.162, 10.215], [6.475, 1.238, 7.362], [8.059, 3.252, 10.475], [3.366, 1.736, 6.133], [7.773, 1.135, 8.345], [0.888, 9.844, 7.434], [7.343, 6.127, 14.21], [8.456, 7.984, 7.012], [6.737, 3.186, 5.534], [7.317, 1.992, 14.244], [7.358, 0.141, 9.554], [1.851, 8.677, 5.25], [7.89, 3.551, 18.373], [4.196, 2.211, 22.256], [4.004, 4.399, 16.96], [5.773, 5.485, 16.898], [0.607, 8.75, 18.559], [2.445, 1.062, 22.68], [9.496, 2.227, 18.849], [5.72, 9.783, 18.835], [2.443, 10.128, 21.153], [5.948, 10.127, 21.151], [7.945, 9.914, 16.652], [4.196, 3.464, 20.674], [9.158, 3.719, 16.604], [5.948, 8.754, 22.621], [9.446, 8.753, 22.632], [7.707, 8.716, 20.67], [1.791, 3.243, 14.851], [2.444, 6.315, 22.681], [9.895, 0.502, 15.2], [4.196, 0.739, 20.865], [9.443, 4.873, 21.157], [7.695, 5.992, 20.861], [5.947, 1.062, 22.679], [2.472, 9.956, 18.988], [9.403, 5.786, 16.871], [4.195, 7.461, 22.253], [2.623, 5.865, 17.432], [0.688, 8.715, 20.67], [7.698, 3.466, 20.672], [10.151, 7.592, 17.222], [5.886, 6.07, 14.93], [5.556, 0.174, 15.041], [0.695, 0.742, 20.864], [2.442, 4.874, 21.159], [4.194, 5.989, 20.866], [0.635, 3.349, 18.58], [7.574, 5.649, 17.656], [5.947, 3.503, 22.627], [2.316, 2.14, 18.755], [7.698, 0.742, 20.861], [4.472, 1.555, 17.509], [2.512, 4.61, 19.079], [0.694, 3.464, 20.677], [2.441, 8.754, 22.621], [5.946, 6.314, 22.68], [7.698, 2.209, 22.255], [5.946, 4.875, 21.156], [6.133, 0.25, 17.133], [4.197, 8.714, 20.67], [0.675, 2.072, 16.828], [2.51, 6.183, 15.52], [9.386, 0.787, 17.39], [10.032, 2.898, 14.018], [7.669, 9.479, 13.587], [0.757, 10.018, 17.068], [7.697, 7.461, 22.252], [9.546, 4.798, 18.994], [9.441, 3.501, 22.631], [0.899, 1.382, 14.279], [2.411, 0.753, 17.298], [0.692, 7.462, 22.254], [5.898, 4.214, 18.879], [9.442, 6.31, 22.682], [9.446, 10.123, 21.155], [9.445, 1.058, 22.682], [0.693, 5.99, 20.866], [4.096, 3.196, 18.602], [5.063, 3.355, 14.006], [7.386, 1.647, 17.736], [4.057, 8.616, 18.574], [2.445, 3.504, 22.632], [0.695, 2.208, 22.259], [2.238, 7.48, 18.527], [3.264, 4.473, 13.909], [9.382, 8.889, 15.296], [8.52, 2.965, 13.264], [7.571, 4.446, 13.911], [3.93, 9.576, 16.767], [6.744, 8.714, 11.098], [-0.13, 5.418, 14.95], [4.603, 6.881, 17.729], [9.579, 10.025, 18.988], [2.26, 8.198, 13.217], [0.228, 3.741, 15.57], [2.58, 0.656, 15.206], [6.581, 0.422, 13.618], [3.639, 9.036, 13.663], [0.576, 0.317, 12.595], [8.32, 6.813, 15.303], [0.796, 8.188, 14.289], [1.141, 6.466, 14.472], [3.916, 10.011, 15.013]]}, "run_times": ["melt and quench of 2 cells with the learned potential PET-MAD, 64 runs (164 atoms): 2,008 to 5,995 s each on 4 vCPUs (AMD EPYC, Intel Xeon).", "r²SCAN relaxation, 128 runs (164 atoms): 88 to 833 s each on 16 vCPUs (AMD EPYC, Intel Xeon).", "HSE06 single point, 4 runs (164 atoms): 411 to 614 s each on 16 vCPUs (AMD EPYC)."]}